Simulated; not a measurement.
{"title": "HF adding across the Si–N back bond (to *NH) of (*N)₂(*NH)SiF, on β-Si₃N₄(0001) with 6.0 F and 6.0 NH per nm²", "sort": "addition across a back bond", "process": "chemical etching, by neutral molecules or atoms in a vacuum, with no ions, light or solvent", "equation": "(*N)₂(*NH)SiF + HF(g) → (*N)₂SiF₂···*NH₂", "notation": "A star marks an atom that is bound to the rest of the solid, a dot a dangling bond, and (g) one molecule or atom in the gas.", "surface": "β-Si₃N₄(0001) with 6.0 F and 6.0 NH per nm².", "molecules": ["HF, hydrogen fluoride"], "series": [{"series": "A molecule breaks one of a surface atom's bonds (the proton's relay: none; the surface: β-Si₃N₄(0001) with 6.0 F and 6.0 NH per nm²; the site: 1; the bond: to *NH (a back bond); the atom's end groups: F; the atom's bonds to the solid: 3)", "what_changes": "the etchant", "here": "HF"}, {"series": "A molecule breaks one of a surface atom's bonds (the etchant: HF; the surface: β-Si₃N₄(0001) with 6.0 F and 6.0 NH per nm²; the site: 1; the bond: to *NH (a back bond); the atom's end groups: F; the atom's bonds to the solid: 3)", "what_changes": "the proton's relay", "here": "none"}, {"series": "A molecule breaks one of a surface atom's bonds (the etchant: HF; the proton's relay: none; the surface: β-Si₃N₄(0001) with 6.0 F and 6.0 NH per nm²; the site: 1; the atom's end groups: F; the atom's bonds to the solid: 3; the kind of bond: one to the solid)", "what_changes": "the bond", "here": "to *NH (a back bond)"}, {"series": "A molecule breaks one of a surface atom's bonds (the etchant: HF; the proton's relay: none; the atom's end groups: F; the atom's bonds to the solid: 3; the kind of bond: one to the solid)", "what_changes": "the surface and its site, and where an atom has unlike bonds the one that breaks", "here": "β-Si₃N₄(0001) with 6.0 F and 6.0 NH per nm²; site 1; (*N)₂(*NH)SiF; bond to *NH (a back bond)"}, {"series": "A molecule breaks one of a surface atom's bonds (the etchant: HF; the proton's relay: none; the surface: β-Si₃N₄(0001) with 6.0 F and 6.0 NH per nm²; the site: 1; the atom's end groups at first: F; the kind of bond: one to the solid; the earlier steps' gas: HF)", "what_changes": "the number of earlier steps on that atom, and where an atom has unlike bonds the one that breaks", "here": "0, (*N)₂(*NH)SiF, bond to *NH (a back bond)"}, {"series": "A molecule breaks one of a surface atom's bonds (the etchant: HX; the proton's relay: none; the surface: β-Si₃N₄(0001) with 6.0 X and 6.0 NH per nm²; the site: 1; the bond: to *NH (a back bond); the atom's end groups: X; the atom's bonds to the solid: 3)", "what_changes": "the halogen X", "here": "F"}], "method": {"slab": "The slab was cut from the bulk crystal, with five atomic planes. Its lowest layers are held at the bulk's places, and their cut bonds are capped with H. Its top was annealed with the learned potential PET-MAD-S 1.6, and r²SCAN+rVV10 then chose among several forms. For this record DFT relaxed all but the 60 held atoms of the slab's 141 (Si₄₅N₆₀H₂₇F₉), in a periodic cell of 13.16 by 13.16 Å at 120° (1.50 nm²) that is 22.5 Å high. The cell's sides and the held atoms' places were set beforehand, with our DFT code, another plane-wave PAW code.", "dft": "Plane-wave PAW DFT in VASP 6.6.1, with a cutoff of 500 eV, the Γ point alone, Gaussian smearing of 0.01 eV and a dipole correction. Each gas is one molecule in a box, at the same cutoff. The PAW datasets are VASP's F_GW_new, H_GW, N_GW_new and Si, whose projectors are applied in real space on slabs. Structures were converged on r²SCAN+rVV10's own forces, to 0.03 eV/Å unless a doubt says otherwise, by our optimiser, in which a learned potential only chooses the next point. A few later relaxations took BFGS steps instead. Each energy is then a single point from a fresh start, with its total moment held at a whole number. Where a closed shell on a slab had orbitals that polarise easily, or a narrow gap, a start with opposed moments was tried too, and a triplet if that won, if the gap was narrow or, in r²SCAN+rVV10, if one atom had filled and empty levels close together. A molecule with a small gap was tried at other total moments. Other methods began from r²SCAN+rVV10's moments, and on a slab kept an open shell's total. The lowest state is given, and that search can miss a lower one. The values in HSE06-D3(BJ), rev-vdW-DF2 and RPBE are such single points on r²SCAN+rVV10's structures, and not those methods' own minima or saddles. RPBE has no dispersion term, so can put a state that dispersion binds, as it does a large adsorbed molecule, far too high. Short launches in RPBE start each run, seed its spins, and print the charges of r²SCAN+rVV10's orbitals, which they then hold still. Their energies and forces, of which VASP can warn, aren't used. HSE06's exact exchange is on VASP's coarser grid (PRECFOCK = Fast), which by an estimate puts about 1% of such cases off by 0.02 to 0.05 eV, or over 10% of a small value.", "search": "Paths were searched with the potential PET-MAD (PET-MAD-S 1.6, learned from r²SCAN without spin), with D3(BJ) added. From 1 choice of reacting atoms it relaxed 95 poses with the bonds half made, tried to climb from 1 of them to saddles, and drove the bonds from 10 other starts, and found 11 paths, repeats included. 2 of the lowest paths were then tried in DFT. The record gives one that runs downhill from the gas if there is one, and otherwise the lowest, preferring those without side reactions. Each saddle has a negative curvature in DFT, and was followed down on both sides. A lower path, or another reaction altogether, may exist. Any barrier between the gas and the path's start wasn't searched for in DFT. Beside those counts, a second search from 21 new starts, with another learned potential, offered DFT one further path. The path that is given came from it. The lowest product was also sought by a second search, from new starts. DFT also relaxed an adsorbed form that was built from a like step's. That gave the adsorbed complex.", "clusters": "A value “on a cluster” is the slab's in HSE06-D3(BJ), plus the named method's less HSE06-D3(BJ)'s on H9F2N3Si2, which is cut from each structure around the reacting atoms, with H on its 7 cut bonds. A gas is its own cluster. Those runs are PySCF's, all-electron and scalar-relativistic (X2C), with density fitting and no counterpoise correction. The functionals are in x2c-TZVPPall with added diffuse functions, and the VV10 and rVV10 terms are evaluated on densities that were converged without them. CCSD(T) is on restricted Hartree–Fock orbitals in x2c-TZVPPall, with a frozen core, and without the empty natural orbitals that MP2 and HSE06 hardly fill. MP2 adds those orbitals and the step to x2c-QZVPPall with diffuse functions, without extrapolating. Whatever the cluster leaves out, such as most of a molecule's binding by dispersion, stays the hybrid's. As a test of the cut, the change from r²SCAN+rVV10 to HSE06-D3(BJ) in the reaction energy differs by 0.04 eV between cluster and slab, or 30% of that value. In six steps of deposition, ωB97M-V's values on a cluster lay a mean 0.07 eV (6%) from its values on the whole slab in our DFT code, mostly binding more, and 0.19 eV (25%) for one adsorption.", "zero_point_terms": "They are harmonic, from the vibrations of 9 atoms at and around the reacting bonds, with all the others held. DFT's are from central differences of 0.03 Å, which soften the turning of an X–H, so that a free H₂'s or HF's reads up to about 200i cm⁻¹. "}, "known_errors": ["Where 17 saddles from the same search were set against experiments, mostly for small molecules on silicon and metals, r²SCAN+rVV10's energy from the gas was off by 0.38 eV on average (70% of their mean size), and too low in 16. Against seven measured activation energies of eliminations from silanes, halodisilanes and germanes in the gas, r²SCAN+rVV10 with zero-point terms was off by 0.18 eV on average (8%), and missed our mark on the changes between like reactions (0.28 eV off, or about 100% of their mean size). On those molecules ωB97M-V (7%) and CCSD(T) (5%) met our marks. The highest step of one atom's removal didn't predict the measured activation energies of eight whole etches of Si and SiO₂, and missed our mark. Three of those, all by halogens or their atoms, had a stage for which no path to a stable product was found, and the other five were off by 0.8 eV on average (about 80%). These checks, and any counts of repeated searches, are from calculations in our DFT code, another code. The quickest 26 of 28 steps that were searched afresh in both codes had the same sort of outcome, though in one a search found only a part of the path. Their r²SCAN+rVV10 barriers and other energies differed by a mean 0.018 eV (under 2%), and by at most 0.05 eV but for two reaction energies (0.13 and 0.28 eV), whose searches probably found different products. The other 2 weren't compared.", "In a random 44 steps with a whole barrier, a harder search from another seed moved that by a mean 0.04 eV (3%), and lowered no highest saddle by over 0.05 eV, but in two it found only a barrier 0.3 or 0.5 eV (5 or 48%) higher. Of eight with a partial or stray path, it lowered one by 1.05 eV (75% of those barriers' mean). Of 11 with no barrier, it gave a saddle in one. ", "Energies are electronic ones, extrapolated to no smearing, with no zero-point, thermal or entropy terms and no spin–orbit coupling. They hold for this slab and coverage, and the slab's size wasn't varied for this case."], "reacting_bonds": {"mechanism_searched": "The reacting Si atom gains F, and its N gains H. The learned potential found no product in which those two stay apart, so they may keep a dative bond (···).", "site_and_mechanism": "directly", "bonds_to_form": ["Si85–F142", "N99–H143"], "bonds_to_break": ["F142–H143"], "bonds_free_to_break_or_stay": ["Si85–N99"]}, "outcome": "One saddle was found on the path.", "values": [{"quantity": "barrier", "definition": "The energy of the saddle less that of the adsorbed complex. The path itself starts 0.15 eV above the latter, and no barrier between those two was calculated.", "eV": {"r²SCAN+rVV10": 1.25, "CCSD(T) on a cluster": null, "HSE06-D3(BJ)": 1.37, "rev-vdW-DF2": 1.2, "RPBE": 1.5, "ωB97M-V on a cluster": null}, "agreement": "The slab's 3 methods with dispersion span 0.17 eV, or 14% of r²SCAN+rVV10's value.", "zero_point_term_to_add_eV": {"r²SCAN+rVV10": -0.04}}, {"quantity": "saddle's energy from the gas", "definition": "The energy of the saddle less that of the reactants apart. It's negative where the saddle lies below the gas's level.", "eV": {"r²SCAN+rVV10": 0.85, "CCSD(T) on a cluster": 1.21, "HSE06-D3(BJ)": 1.06, "rev-vdW-DF2": 0.88, "RPBE": 1.48, "ωB97M-V on a cluster": 1.08}, "agreement": "The slab's 3 methods with dispersion agree on the sign, and span 0.21 eV, or 25% of r²SCAN+rVV10's value. RPBE, without dispersion, has the same sign as r²SCAN+rVV10.", "zero_point_term_to_add_eV": {"r²SCAN+rVV10": 0.04}}, {"quantity": "reverse barrier", "definition": "The energy of the saddle less that of the path's end.", "eV": {"r²SCAN+rVV10": 0.72, "CCSD(T) on a cluster": 0.87, "HSE06-D3(BJ)": 0.74, "rev-vdW-DF2": 0.65, "RPBE": 0.71, "ωB97M-V on a cluster": 0.8}, "agreement": "The slab's 3 methods with dispersion span 0.09 eV, or 12% of r²SCAN+rVV10's value.", "zero_point_term_to_add_eV": {"r²SCAN+rVV10": -0.13}}, {"quantity": "adsorption energy", "definition": "The energy of the adsorbed complex less that of the reactants apart. It's negative where the gas binds, before it reacts. Only places near the reacting sites were searched.", "eV": {"r²SCAN+rVV10": -0.39, "CCSD(T) on a cluster": null, "HSE06-D3(BJ)": -0.31, "rev-vdW-DF2": -0.32, "RPBE": -0.02, "ωB97M-V on a cluster": null}, "agreement": "The slab's 3 methods with dispersion agree on the sign, and span 0.08 eV, or 21% of r²SCAN+rVV10's value.", "zero_point_term_to_add_eV": {"r²SCAN+rVV10": 0.07}}, {"quantity": "reaction energy", "definition": "The energy of the path's end less that of the reactants apart. It's negative where the step releases energy. The product is the minimum in which this path ends, and may not be the lowest.", "eV": {"r²SCAN+rVV10": 0.14, "CCSD(T) on a cluster": 0.34, "HSE06-D3(BJ)": 0.32, "rev-vdW-DF2": 0.23, "RPBE": 0.77, "ωB97M-V on a cluster": 0.28}, "agreement": "The slab's 3 methods with dispersion agree on the sign, and span 0.18 eV, or 129% of r²SCAN+rVV10's value. RPBE, without dispersion, has the same sign as r²SCAN+rVV10.", "zero_point_term_to_add_eV": {"r²SCAN+rVV10": 0.17}}], "rate_constants": {"about": "log₁₀ of rates in s⁻¹ over one saddle at one site, by harmonic transition-state theory. Each takes its method's energies, and r²SCAN+rVV10's quantum vibrations of the atoms that the zero-point terms cover, with those under 50 cm⁻¹ raised to that. The spread is that of the methods with dispersion. It isn't the whole error, since tunnelling, other paths, anharmonic motion and the other atoms' entropy are left out. None is given where a barrier is too low for the theory, or from a molecule that the method binds by under 3kT. They haven't been checked against measurements, and aren't rates of growth or etching.", "tables": [{"of": "From the gas over the saddle. It's for a free site and an ideal gas at 1 Torr, and holds while adsorbed molecules mostly desorb again. None is given where they would mostly fill the site.", "rates": [{"celsius": 25, "log10_per_second": {"r²SCAN+rVV10": -12.2, "CCSD(T) on a cluster": -18.2, "HSE06-D3(BJ)": -15.7, "rev-vdW-DF2": -12.7, "RPBE": -22.8, "ωB97M-V on a cluster": -16.1}, "spread_in_decades": 6.0}, {"celsius": 250, "log10_per_second": {"r²SCAN+rVV10": -6.0, "CCSD(T) on a cluster": -9.4, "HSE06-D3(BJ)": -8.0, "rev-vdW-DF2": -6.3, "RPBE": -12.1, "ωB97M-V on a cluster": -8.3}, "spread_in_decades": 3.4}, {"celsius": 600, "log10_per_second": {"r²SCAN+rVV10": -2.7, "CCSD(T) on a cluster": -4.7, "HSE06-D3(BJ)": -3.9, "rev-vdW-DF2": -2.9, "RPBE": -6.3, "ωB97M-V on a cluster": -4.0}, "spread_in_decades": 2.0}]}, {"of": "From the adsorbed complex over the saddle. The molecule can desorb instead, so this doesn't rank gases by how readily they react.", "rates": [{"celsius": 25, "log10_per_second": {"r²SCAN+rVV10": -8.5, "HSE06-D3(BJ)": -10.6, "rev-vdW-DF2": -7.7, "RPBE": null}, "spread_in_decades": 2.9}, {"celsius": 250, "log10_per_second": {"r²SCAN+rVV10": 0.2, "HSE06-D3(BJ)": -1.0, "rev-vdW-DF2": 0.6, "RPBE": null}, "spread_in_decades": 1.6}, {"celsius": 600, "log10_per_second": {"r²SCAN+rVV10": 4.7, "HSE06-D3(BJ)": 4.0, "rev-vdW-DF2": 5.0, "RPBE": null}, "spread_in_decades": 1.0}]}, {"of": "Backwards from the path's end over the saddle.", "rates": [{"celsius": 25, "log10_per_second": {"r²SCAN+rVV10": 2.8, "CCSD(T) on a cluster": 0.2, "HSE06-D3(BJ)": 2.4, "rev-vdW-DF2": 3.9, "RPBE": 3.0, "ωB97M-V on a cluster": 1.4}, "spread_in_decades": 3.7}, {"celsius": 250, "log10_per_second": {"r²SCAN+rVV10": 7.2, "CCSD(T) on a cluster": 5.8, "HSE06-D3(BJ)": 7.0, "rev-vdW-DF2": 7.8, "RPBE": 7.3, "ωB97M-V on a cluster": 6.4}, "spread_in_decades": 2.0}, {"celsius": 600, "log10_per_second": {"r²SCAN+rVV10": 9.6, "CCSD(T) on a cluster": 8.7, "HSE06-D3(BJ)": 9.5, "rev-vdW-DF2": 10.0, "RPBE": 9.7, "ωB97M-V on a cluster": 9.1}, "spread_in_decades": 1.3}]}]}, "notes": ["A separate search over sites and conformers found no product of this equation alone that lies more than 0.05 eV below this path's.", "CCSD(T) on a cluster gave no energy for the adsorbed complex. That calculation wasn't run.", "ωB97M-V on a cluster gave no energy for the adsorbed complex. That calculation wasn't run."], "states": {"about": "All of these are r²SCAN+rVV10's, unless a key names another method. An atom's number is its place in the cell, and a bonded neighbour is any atom within about 1.3 times the sum of the covalent radii, which at a saddle can be a mere contact. Energies count from the surface before the step, with any arriving gas far away. An imaginary wavenumber is from DFT's curvature along a direction that the optimiser's model gave, so its size is roughly a lower limit. Stiff vibrations are the harmonic ones above 1300 cm⁻¹, of the atoms around the reacting bonds alone. A slab's gap and edges are those of the whole thin slab at its k-points, surface states and underside included, so they aren't the material's own. Where a molecule has no bound empty level, its LUMO is a state of its box. The dipole is the whole cell's, and is positive where its positive end is on top. Bader's charges are from VASP's smooth valence density, in basins that critic2 found, and in tests lay up to 0.23 e from those of our DFT code (about 6% of Si's, and 10% of H's). ", "in_order": [{"state": "the surface before the step", "is": "a minimum", "lengths_Å": {"Si85–N99": 1.69}, "stiff_vibrations_per_cm": [3535], "bonded_neighbours_Å": {"Si85": "F133 1.60, N99 1.69, N94 1.71, N79 1.72", "N99": "H132 1.01, Si85 1.69, Si72 1.71"}, "bader_charges_e": {"Si85": 3.15, "N99": -2.01}, "gap_eV": {"r²SCAN+rVV10": 4.59, "HSE06-D3(BJ)": 5.01}, "band_edges_from_the_vacuum_eV": {"r²SCAN+rVV10": {"highest_filled": -6.26, "lowest_empty": -1.67}, "HSE06-D3(BJ)": {"highest_filled": -6.91, "lowest_empty": -1.9}}, "dipole_e_Å": -0.94, "angles_deg": {"Si85–N99–Si72": 128}}, {"state": "the arriving gas", "is": "a molecule of HF", "lengths_Å": {"F142–H143": 0.92}, "stiff_vibrations_per_cm": [4055], "bonded_neighbours_Å": {"F142": "H143 0.92", "H143": "F142 0.92"}, "bader_charges_e": {"F142": -0.77, "H143": 0.77}, "homo_lumo_gap_eV": {"r²SCAN+rVV10": 9.72, "HSE06-D3(BJ)": 10.73}}, {"state": "the adsorbed complex", "is": "a minimum off the path, the lowest that was found with the gas whole, which may lie at another site", "energy_eV": -0.39, "lengths_Å": {"F142–H143": 0.94, "H143–F139": 1.66, "F142–H126": 2.18}, "stiff_vibrations_per_cm": [3500, 3710], "bonded_neighbours_Å": {"H126": "N102 1.02", "F139": "Si91 1.61", "F142": "H143 0.94", "H143": "F142 0.94"}, "bader_charges_e": {"H126": 0.48, "F139": -0.86, "F142": -0.81, "H143": 0.8, "sum over the atoms from the gas": -0.01}, "gap_eV": {"r²SCAN+rVV10": 4.59, "HSE06-D3(BJ)": 5.01}, "dipole_e_Å": -1.02}, {"state": "the path's start", "is": "a minimum", "energy_eV": -0.24, "lengths_Å": {"Si85–F142": 3.81, "N99–H143": 3.0, "F142–H143": 0.93, "Si85–N99": 1.7}}, {"state": "the saddle", "is": "a saddle", "energy_eV": 0.85, "lengths_Å": {"Si85–F142": 2.13, "N99–H143": 1.16, "F142–H143": 1.25, "Si85–N99": 1.82}, "angles_deg": {"H143–F142–Si85": 69, "N99–Si85–F142": 69, "F142–H143–N99": 137, "Si85–N99–H143": 84}, "imaginary_wavenumber_per_cm": 507, "stiff_vibrations_per_cm": [1439, 1899, 3465], "bonded_neighbours_Å": {"Si85": "F133 1.61, F142 2.13, N79 1.73, N94 1.75, N99 1.82", "N99": "H132 1.02, H143 1.16, Si72 1.77, Si85 1.82", "F142": "H143 1.25, Si85 2.13", "H143": "N99 1.16, F142 1.25"}, "bader_charges_e": {"Si85": 3.15, "N99": -1.89, "F142": -0.8, "H143": 0.61, "sum over the atoms from the gas": -0.19}, "gap_eV": {"r²SCAN+rVV10": 4.6, "HSE06-D3(BJ)": 4.98}, "dipole_e_Å": -1.06}, {"state": "the path's end", "is": "a minimum", "energy_eV": 0.14, "lengths_Å": {"Si85–F142": 1.66, "N99–H143": 1.02, "F142–H143": 2.05, "Si85–N99": 1.97}, "stiff_vibrations_per_cm": [1585, 3390, 3414], "bonded_neighbours_Å": {"Si85": "F133 1.65, F142 1.66, N94 1.74, N79 1.81, N99 1.97", "N99": "H143 1.02, H132 1.02, Si72 1.77, Si85 1.97", "F142": "Si85 1.66", "H143": "N99 1.02"}, "bader_charges_e": {"Si85": 3.18, "N99": -1.74, "F142": -0.85, "H143": 0.52, "sum over the atoms from the gas": -0.33}, "gap_eV": {"r²SCAN+rVV10": 4.61, "HSE06-D3(BJ)": 5.01}, "dipole_e_Å": -1.11}]}, "structures": {"about": "Positions in Å of the reacting groups and the atoms that hold them, with the vacuum along +z. The minima and saddles are r²SCAN+rVV10's. The slab is periodic in its plane, so two bonded atoms may be printed a cell apart.", "the path's start": "Si72 -1.16 2.41 11.57; N79 1.99 1.40 11.54; Si85 1.55 2.22 12.98; N94 2.19 3.81 13.13; N99 -0.14 2.35 12.95; H132 -0.57 2.74 13.79; F133 2.10 1.41 14.24; F142 -0.11 0.14 15.70; H143 -0.82 0.48 15.19", "the saddle": "Si72 -1.20 2.44 11.53; N79 1.94 1.35 11.57; Si85 1.57 2.11 13.08; N94 2.16 3.75 13.11; N99 -0.21 2.49 13.01; H132 -0.53 3.23 13.63; F133 2.47 1.53 14.28; F142 0.41 0.48 13.81; H143 -0.32 1.46 13.54", "the path's end": "Si72 -1.21 2.43 11.49; N79 1.91 1.37 11.62; Si85 1.71 2.09 13.27; N94 2.24 3.74 13.17; N99 -0.21 2.37 12.94; H132 -0.47 3.14 13.57; F133 2.99 1.23 13.86; F142 1.05 1.82 14.77; H143 -0.53 1.58 13.49"}, "notes_on_the_results": {"doubts": ["The crystal's own narrow channels run straight through the slab, to its held back. Its lowest empty level lies at its back."]}, "run_times": ["search for the lowest product with the learned potential PET-MAD and D3(BJ), 2 runs (143 atoms): 277 to 559 s each on 16 vCPUs (AMD EPYC).", "search for the step's paths with the learned potential PET-MAD and D3(BJ) (143 atoms): 1,499 s on 16 vCPUs (AMD EPYC).", "starts for a second search with the learned potential PET-MAD and D3(BJ) (143 atoms): 442 s on 8 vCPUs (AMD EPYC).", "searches for saddles and their ends with a learned potential, and not DFT (143 atoms): 36 s on one shared H100.", "single points on a second search's paths with the learned potential PET-MAD and D3(BJ) (143 atoms): 72 s on 4 vCPUs (AMD EPYC).", "first guesses at the step's saddles with the learned potential PET-MAD and D3(BJ) (143 atoms): 428 s on 16 vCPUs (AMD EPYC).", "relaxations with a learned potential, and not DFT (143 atoms): 38 s on one shared H100.", "checks of the proposed structures with the learned potential PET-MAD and D3(BJ) (143 atoms): 39 s on 8 vCPUs (AMD EPYC).", "single points of a molecule or a capped cluster in HSE06-D3(BJ), ωB97M-V, r²SCAN+rVV10, in a triple-zeta basis, in PySCF, 4 runs (2 to 16 atoms): 10 to 95 s each on 8 vCPUs (AMD EPYC).", "CCSD(T) of a molecule or a capped cluster in a triple-zeta basis, with MP2 in a quadruple-zeta one, in PySCF, 2 runs (2 to 14 atoms): 10 to 121 s each on 8 vCPUs (AMD EPYC).", "CCSD(T) of a molecule or a capped cluster in a triple-zeta basis, with MP2 in a quadruple-zeta one, in PySCF, 2 runs (16 atoms): 270 to 390 s each on 16 vCPUs (AMD EPYC)."]}